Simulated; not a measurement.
{"formula": "Sc3ZrGe2C2", "space_group": "P3m1", "property": "electric field gradients and quadrupole couplings", "method": {"name": "r²SCAN", "program": "dft", "known_error": "In our tests on 74 crystals, 83 quadrupole couplings of various elements lay typically 10% from the measured ones, and within 25% four times in five, though small ones can be far off."}, "notes": ["The gradients are for atoms at rest. Vzz is the tensor's principal value of largest size. A coupling is the size of eQVzz/h, for the isotope's tabulated quadrupole moment Q (Stone, IAEA, INDC(NDS)-0833, 2021). A site's number counts its element's sites in the structure's order."], "caution": "Some of these results are doubtful; see the notes after them.", "values": {"sites": {"Sc1": {"Vzz_1e21_V_per_m2": 0.09, "asymmetry": 0.0, "Vzz_axis": "along c", "isotope": "45Sc", "quadrupole_coupling_size_MHz": 0.473, "highest_NQR_line_MHz": 0.101}, "Sc2": {"Vzz_1e21_V_per_m2": 0.54, "asymmetry": 0.0, "Vzz_axis": "along c", "isotope": "45Sc", "quadrupole_coupling_size_MHz": 2.87, "highest_NQR_line_MHz": 0.615}, "Sc3": {"Vzz_1e21_V_per_m2": 0.87, "asymmetry": 0.0, "Vzz_axis": "along c", "isotope": "45Sc", "quadrupole_coupling_size_MHz": 4.64, "highest_NQR_line_MHz": 0.995}, "Zr": {"Vzz_1e21_V_per_m2": 1.21, "asymmetry": 0.0, "isotope": "91Zr", "quadrupole_coupling_size_MHz": 5.13, "highest_NQR_line_MHz": 1.54}, "Ge1": {"Vzz_1e21_V_per_m2": -24.7, "asymmetry": 0.0, "isotope": "73Ge", "quadrupole_coupling_size_MHz": 117, "highest_NQR_line_MHz": 19.5}, "Ge2": {"Vzz_1e21_V_per_m2": -26.3, "asymmetry": 0.0, "isotope": "73Ge", "quadrupole_coupling_size_MHz": 125, "highest_NQR_line_MHz": 20.8}, "C1": {"Vzz_1e21_V_per_m2": 0.46, "asymmetry": 0.0}, "C2": {"Vzz_1e21_V_per_m2": 0.25, "asymmetry": 0.0}}}, "structure": {"cell": {"a": 3.33, "c": 13.828}, "sites": [["Sc", "1a", 0, 0, 0], ["Sc", "1a", 0, 0, 0.3213], ["Sc", "1b", "1/3", "2/3", 0.4991], ["Zr", "1b", "1/3", "2/3", 0.8179], ["Ge", "1a", 0, 0, 0.6599], ["Ge", "1b", "1/3", "2/3", 0.1594], ["C", "1c", "2/3", "1/3", 0.4106], ["C", "1c", "2/3", "1/3", 0.9067]], "relaxed_in": "r²SCAN", "starting_structure": "a calculated one from the Open Quantum Materials Database"}, "ground_state": {"method": "r²SCAN", "program": "dft", "energy_above_hull_meV_per_atom": 62, "magnetic_order": "none"}, "notes_on_the_results": {"notes": ["At Sc1, a coarser mesh of k-points changes the gradient by 7%.", "At Zr, Ge1, Ge2, C1 and C2, a coarser mesh of k-points may change the gradient by up to a quarter, or by 0.04 × 10²¹ V/m² where it is small."]}, "run_times": {"this_property": ["r²SCAN single point with electric field gradients, 2 runs (8 atoms): 11 s (1,805 k-points) and 25 s (3,528 k-points) on 16 vCPUs (AMD EPYC)."]}}